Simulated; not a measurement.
{"formula": "MgS", "space_group": "Fm-3m", "property": "lattice thermal conductivity", "of": {"temperature_K": 300}, "method": {"name": "the phonons' Boltzmann equation with three-phonon, four-phonon and isotope scattering, and wave-like tunnelling between branches, on forces from r²SCAN", "program": "The DFT code, phono3py 4.13 and FourPhonon 1.3, with our own scripts for the force constants", "known_error": "In our test of r²SCAN near 300 K on 44 crystals that are bonded in three dimensions, it lay typically 13% above single crystals' measured values and 50% above polycrystals', and one in ten was off by a factor of 2."}, "notes": ["The conductivity is a mean over directions, for the perfect lattice as it is at 0 K, whether or not that survives to this temperature.", "The force constants were fitted to the forces in 72 randomly displaced supercells, with Born charges found by perturbation theory with r²SCAN.", "The strongest bonds set the cubic forces' share, which says little of a loosely held atom.", "The carriers' medians are weighted by the heat that each mode carries, and that of the free path needn't be the product of the other two. These medians follow whichever modes still carry the heat, so more scattering can raise them.", "Branches are counted from the lowest at each wavevector.", "The phonons' mesh has 9,261 wavevectors, and a listed mode's share of the heat is that of all its equivalent wavevectors together. The modes nearest Γ also stand for the longer waves that the mesh misses, so their shares, and those of the lowest frequencies, depend on the mesh. The four-phonon rates are sampled at random, so the lifetime and share of a mode that is scattered mostly that way can be far off.", "Tunnelling between branches is in the conductivity, and is left out of the shares of the heat and of the medians. Tunnelling isn't calculated again for any figure in grains, with one isotope or without four-phonon scattering.", "The grains' walls are taken to scatter every phonon.", "Wavevectors q are in the reciprocal axes of the conventional cell.", "The remaining notes are on the crystal's structure and ground state.", "The gap in r²SCAN is typically 20 to 30% too narrow, by our tests."], "caution": "The crystal's structure or ground state is in some doubt; see the notes after the results.", "values": {"conductivity_W_per_m_K": 17, "isotopically_pure_conductivity_W_per_m_K": 18, "conductivity_in_100_nm_grains_W_per_m_K": 11, "lattice_thermal_diffusivity_mm2_per_s": 8.0, "isochoric_heat_capacity_MJ_per_m3_K": 2.12, "heat_carriers": {"median_free_path_nm": 18, "median_speed_km_per_s": 4.0, "median_lifetime_ps": 4.8, "percent_of_heat_capacity_that_carries_half_the_heat": 4.0}, "frequency_below_which_heat_is_carried_cm-1": {"50%": 145, "90%": 249}, "percent_of_heat_by_frequency_cm-1": {"0 to 50": 23, "50 to 100": 14, "100 to 150": 16, "150 to 200": 22, "200 to 250": 15, "250 to 300": 7, "over 300": 3}, "percent_of_heat_by_branch": {"1": 24, "2": 30, "3": 32, "4": 7, "5": 5, "6": 3}, "modes_that_carry_the_most_heat": [{"branch": 3, "at": "q = (1/21, 1/21, 1/21)", "equivalent_wavevectors": 8, "frequency_cm-1": 41, "speed_km_per_s": 7.7, "lifetime_ps": 100, "percent_of_heat": 6.6}, {"branch": 1, "at": "q = (2/21, 0, 0)", "equivalent_wavevectors": 6, "frequency_cm-1": 29, "speed_km_per_s": 4.6, "lifetime_ps": 280, "percent_of_heat": 4.5}, {"branch": 2, "at": "q = (2/21, 0, 0)", "equivalent_wavevectors": 6, "frequency_cm-1": 29, "speed_km_per_s": 4.6, "lifetime_ps": 280, "percent_of_heat": 4.5}, {"branch": 2, "at": "q = (2/21, 2/21, 0)", "equivalent_wavevectors": 12, "frequency_cm-1": 40, "speed_km_per_s": 4.6, "lifetime_ps": 130, "percent_of_heat": 3.5}, {"branch": 2, "at": "q = (4/21, 2/21, 0)", "equivalent_wavevectors": 24, "frequency_cm-1": 63, "speed_km_per_s": 4.3, "lifetime_ps": 61, "percent_of_heat": 2.4}, {"branch": 1, "at": "q = (1/7, 1/21, 1/21)", "equivalent_wavevectors": 24, "frequency_cm-1": 46, "speed_km_per_s": 4.3, "lifetime_ps": 28, "percent_of_heat": 1.2}, {"branch": 3, "at": "q = (2/21, 2/21, 0)", "equivalent_wavevectors": 12, "frequency_cm-1": 66, "speed_km_per_s": 7.4, "lifetime_ps": 14, "percent_of_heat": 0.9}, {"branch": 3, "at": "q = (2/7, 4/21, 2/21)", "equivalent_wavevectors": 48, "frequency_cm-1": 163, "speed_km_per_s": 6.1, "lifetime_ps": 5.4, "percent_of_heat": 0.8}], "heat_capacity_weighted_anharmonic_linewidth_percent_of_frequency": 1.3, "cubic_forces_at_classical_thermal_displacements_percent_of_harmonic": 19, "four_phonon_percent_of_heat_carrying_phonons_scattering": 21, "tunnelling_percent_of_conductivity": 1}, "structure": {"cell": {"a": 5.204}, "sites": [["Mg", "4a", 0, 0, 0], ["S", "4b", 0.5, 0.5, 0.5]], "relaxed_in": "r²SCAN", "starting_structure": "a measured one from the Crystallography Open Database"}, "ground_state": {"method": "r²SCAN", "program": "dft", "energy_above_hull_meV_per_atom": 0, "magnetic_order": "none"}, "notes_on_the_results": {"notes": ["The conductivity would be 40% higher without four-phonon scattering, and 2% lower in the relaxation-time approximation.", "Our own correction for the longest sound waves, which phono3py's mesh samples poorly, gives 8% of the conductivity.", "A separate calculation of its harmonic spectrum, by frozen waves, found no imaginary mode at its own wavevectors.", "The remaining notes are on the crystal's structure and ground state.", "Learned potentials relaxed some other structures of this formula and put them higher, and DFT didn't calculate them, so one may still be lower."]}, "run_times": {"this_property": ["Drawing of randomly displaced supercells: 1 s on 4 vCPUs (AMD EPYC).", "r²SCAN single point, 74 runs: from 5 s (18 atoms, 20 k-points) to 81 s (30 atoms, 32 k-points) on 4 vCPUs, summing to 24 min.", "r²SCAN single point (32 atoms, 16 k-points): 2 s on one H100 GPU.", "r²SCAN single point (32 atoms, 16 k-points): 4 s on 16 vCPUs (AMD EPYC 9R45).", "r²SCAN DFPT permittivity and Born charges with their ground state (2 atoms, 6×6×6 k-mesh, 6×6×6 k-mesh for the field's response in a reduced basis): 7 s on 4 vCPUs (AMD EPYC).", "phono3py and FourPhonon, phonon Boltzmann transport with three-phonon scattering and randomly sampled four-phonon processes, after a fit of force constants to given forces (2 atoms, 9,261 three-phonon q-points): 1.8 min on 16 vCPUs (AMD EPYC).", "Together these used 2.1 vCPU-hours and 2 s of an H100."]}}